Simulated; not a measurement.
{"formula": "RbInSiO4", "space_group": "P31c", "property": "effective masses", "method": {"name": "r²SCAN without spin–orbit coupling or phonons, as the bare bands' conductivity masses, averaged over each edge's carriers at 300 K", "program": "The DFT code and BoltzTraP2 26.3.1", "known_error": "We have no test on bands as narrow as its holes', whose masses depend strongly on the functional, and whose real carriers often hop as small polarons, while in our tests the electrons' masses of 12 semiconductors were 8% off HSE06's."}, "notes": ["A carrier's mass is the harmonic mean over directions.", "The distance to the next band is the least at one k-point, among the states within 0.1 eV of the edge.", "The remaining notes are on the crystal's structure and ground state.", "The gap in r²SCAN is typically 20 to 30% too narrow, by our tests."], "values": {"electron_mass_mₑ": 0.49, "electron_masses_by_direction_mₑ": {"in the ab plane": 0.47, "along c": 0.54}, "electron_density_of_states_mass_mₑ": 0.49, "effective_density_of_conduction_states_at_300_K_per_cm3": 8.5e+18, "conduction_bottom_at": "Γ", "distance_to_the_next_conduction_band_eV": 1.18, "hole_mass_mₑ": 6.0, "hole_masses_by_direction_mₑ": {"in the ab plane": 9.3, "along c": 3.5}, "hole_density_of_states_mass_mₑ": 8.6, "effective_density_of_valence_states_at_300_K_per_cm3": 6.3e+20, "valence_top_at": "Γ", "distance_to_the_next_valence_band_eV": 0.0}, "structure": {"cell": {"a": 5.456, "c": 9.342}, "sites": [["Rb", "2a", 0, 0, 0], ["In", "2b", "1/3", "2/3", 0.2041], ["Si", "2b", "1/3", "2/3", 0.8139], ["O", "2b", "1/3", "2/3", 0.9871], ["O", "6c", 0.0504, 0.384, 0.7566]], "relaxed_in": "r²SCAN", "starting_structure": "a calculated one, made by putting other elements into a structure from the Materials Project or the Crystallography Open Database and relaxing it with the learned potential PET-OMat"}, "ground_state": {"method": "r²SCAN", "program": "dft", "energy_above_hull_meV_per_atom": 51, "magnetic_order": "none"}, "notes_on_the_results": {"notes": ["Two bands meet at the valence top, to within 5 meV."]}, "run_times": {"this_property": ["r²SCAN single point with band energies (14 atoms, 48 k-points, bands at 40 k-points): 16 s on 4 vCPUs (Intel Xeon).", "r²SCAN single point with band energies, 4 runs (14 atoms, 48 k-points): from 16 s (bands at 126 k-points) to 50 s (bands at 320 k-points) on 16 vCPUs (Intel Xeon), summing to 1.8 min.", "BoltzTraP2, band interpolation and Boltzmann transport (14 atoms, 7 bands, 206 irreducible k-points): 9 s on 4 vCPUs (AMD EPYC).", "Together these used 30 vCPU-minutes."]}}